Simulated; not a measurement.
{"formula": "Ca5Mg4Rh4", "space_group": "I4/m", "property": "relaxed structure and formation energy", "method": {"name": "r²SCAN", "program": "dft", "known_error": "On alloys and other crystals with few anions or none in our tests, it missed measured formation enthalpies by 0.05 eV per atom and volumes by 1.5% on average. Its competing phases and elements may have used any of our builds. Put on one zero, their energies agreed within 0.13 meV per atom in nine of ten, but about one magnetic run in fifty ended in another state."}, "notes": ["A learned potential took the relaxation's first steps, and DFT finished it. No distortion of lower symmetry was looked for, except any that an order of spins or orbitals brings, so the crystal may be unstable against one.", "The hull is built from a list of measured and predicted phases of these elements, in the same method. Most of those were relaxed by a learned potential and then loosely by DFT, which in a few left the potential's cell as it was.", "In our tests the cohesive energies of 22 transition metals missed by 0.4 eV per atom on average, and a compound carries its elements' errors in proportion.", "The states at the Fermi level are averaged over about 0.1 eV.", "A label such as Ca1 counts that element's sites, in the structure's order.", "The formation energy is relative to fcc Ca, hcp Mg and fcc Rh.", "Our list of phases has no other structure of this formula, so none was compared."], "values": {"formation_energy_eV_per_atom": -0.35, "energy_above_hull_meV_per_atom": 39, "cohesive_energy_eV_per_atom": 3.35, "band_gap_eV": 0.0, "states_at_fermi_level_per_eV_per_atom": 0.38, "unenhanced_sommerfeld_coefficient_mJ_per_K2_per_mol_of_atoms": 0.89, "density_g_per_cm3": 4.08, "volume_Å3_per_atom": 22.18, "magnetic_order": "none", "dimensions_of_bonding": 3, "is_polar": false, "nearest_neighbours_Å": {"Mg–Rh": 2.66, "Ca–Rh": 3.02}, "neighbours": {"Ca1": "4 Rh at 3.02 Å and 8 Ca at 3.56 Å [distorted cuboctahedron]", "Ca2": "5 Rh (2 at 3.08, 1 at 3.10 and 2 at 3.11 Å), 4 Mg (3 at 3.27 and 1 at 3.34 Å) and 4 Ca (2 at 3.56 and 2 at 3.61 Å)", "Mg": "3 Rh (2 at 2.66 and 1 at 2.73 Å), 5 Mg (4 at 3.10 and 1 at 3.20 Å) and 4 Ca (3 at 3.27 and 1 at 3.34 Å) [distorted cuboctahedron]", "Rh": "3 Mg (2 at 2.66 and 1 at 2.73 Å) and 6 Ca at 3.02 to 3.11 Å"}, "lowest_mixture_of_other_formulas": [{"formula": "CaMg2Rh", "space_group": "Pnma", "share_of_atoms": 0.479, "formation_energy_eV_per_atom": -0.385, "structure_is_by_analogy": true}, {"formula": "Ca2MgRh2", "space_group": "Immm", "share_of_atoms": 0.342, "formation_energy_eV_per_atom": -0.423, "structure_is_from": "OQMD"}, {"formula": "Ca5Rh2", "space_group": "C2/c", "share_of_atoms": 0.179, "formation_energy_eV_per_atom": -0.333, "structure_is_from": "Alexandria"}], "energy_above_that_mixture_meV_per_atom": 39}, "structure": {"cell": {"a": 11.67, "c": 4.235}, "sites": [["Ca", "2a", 0, 0, 0], ["Ca", "8h", 0.2931, 0.3676, 0], ["Mg", "8h", 0.1109, 0.5806, 0], ["Rh", "8h", 0.0533, 0.2533, 0]], "relaxed_in": "r²SCAN", "before_relaxation": {"source": "a calculated one from the Alexandria database", "space_group": "I4/m", "cell": {"a": 11.696, "c": 4.277}, "sites": [["Ca", "2a", 0, 0, 0], ["Ca", "8h", 0.2935, 0.368, 0], ["Mg", "8h", 0.1106, 0.5816, 0], ["Rh", "8h", 0.0544, 0.2531, 0]]}}, "notes_on_the_results": {"notes": ["The relaxed crystal is itself among the listed phases, one from Alexandria.", "No lower state came from starting with parallel or opposed spins."]}, "run_times": {"relaxation_and_ground_state": ["The learned potential PET-MAD, first guess at the structure, which DFT may not use (13 atoms): 14 s on 4 vCPUs (AMD EPYC).", "r²SCAN single point, 4 runs (13 atoms): from 13 s (135 k-points, light settings) to 19 s (48 k-points, spin-polarised) on 4 vCPUs (AMD EPYC), summing to 60 s.", "r²SCAN single point, 9 runs: from 9 s (13 atoms, 135 k-points, spin-polarised, light settings) to 39 s (26 atoms, 96 k-points, spin-polarised, light settings) on 16 vCPUs (AMD EPYC), summing to 2.3 min.", "r²SCAN relaxation (13 atoms, 160 k-points, 4 steps): 12 s on 16 vCPUs (AMD EPYC).", "r²SCAN single point with band energies (13 atoms, 160 k-points, bands at 114 k-points): 15 s on 16 vCPUs (AMD EPYC).", "Together these used 48 vCPU-minutes."]}}